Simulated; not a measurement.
{"formula": "K2Te3", "space_group": "Pnma", "property": "refractive index and optical absorption", "method": {"name": "r²SCAN+rVV10 by independent particles, moved to HSE06's gap, without excitons, local fields, phonons or spin–orbit coupling", "program": "dft", "known_error": "In our tests on 54 crystals with direct gaps over 1.2 eV, it missed the refractive index measured below the gap by 3% on average, while Abbe numbers were about a quarter too high, and absorption near the edge was often only half the measured."}, "notes": ["Local fields, which are strong in a molecule or a molecular ion, would lower the index most along its bonds, and can halve the birefringence. If p, d or f levels of Te form a band edge, spin–orbit coupling mixes them, which can brighten a weak or forbidden transition, though not one that parity forbids.", "The onsets share the error of HSE06's gap. In our tests on 150 semiconductors to which it gave 1 to 4 eV, HSE06 missed the measured gap by 0.3 eV on average, and was up to about 1 eV too narrow in ionic ones.", "Coordinates of k are in the reciprocal axes of the conventional cell.", "The remaining notes are on the crystal's structure and ground state.", "Without spin–orbit coupling, a narrow gap in r²SCAN+rVV10 of a compound of Sb, Te, Hg or Tl can be too wide as well as too narrow."], "caution": "Some of these results are doubtful; see the notes after them.", "structure": {"cell": {"a": 15.983, "b": 10.077, "c": 4.569}, "sites": [["K", "8d", 0.1232, 0.0296, 0.2199], ["Te", "4c", 0.0169, 0.25, 0.696], ["Te", "4c", 0.2392, 0.25, 0.7915], ["Te", "4c", 0.3767, 0.25, 0.1882]], "relaxed_in": "r²SCAN+rVV10", "starting_structure": "a measured one from the Crystallography Open Database"}, "values": {"refractive_index_at_long_wavelengths": 2.86, "electronic_permittivity": 8.61, "refractive_index_at_589_nm": 3.93, "refractive_index_at_589_nm_by_polarisation": {"along a": 5.8, "along b": 2.07, "along c": 3.93}, "birefringence_at_long_wavelengths": 1.556, "birefringence_at_589_nm": 3.724, "abbe_number": null, "onset_of_direct_absorption_at_1_per_μm_eV": 1.8, "onset_above_band_gap_eV": 0.54, "onset_of_direct_absorption_at_10_per_μm_eV": 1.94, "direct_absorption_at_589_nm_per_μm": 23, "efficiency_of_an_ideal_solar_cell_0.5_μm_thick_by_direct_absorption_percent": 18.0}, "ground_state": {"method": "r²SCAN+rVV10", "program": "dft", "energy_above_hull_meV_per_atom": 0, "magnetic_order": "none"}, "notes_on_the_results": {"notes": ["Every transition is moved up by 0.46 eV, which makes the least direct gap 1.52 eV, as in HSE06. The band gap in HSE06 is 1.26 eV, and without phonons nothing is absorbed between the two.", "The transition across r²SCAN+rVV10's least direct gap, at a point near k = (0, 0, 0.17), is forbidden or nearly so: its Kane energy 2|p|²/m is under 0.01 eV. The first transition at that point whose mean Kane energy is 1 eV or more lies 0.38 eV higher.", "The polarisations' onsets lie close together: their spread, from where one reaches 1 per μm to where all do, is 0.07 eV.", "Up to 9 eV, the mean ε₂, smoothed by 0.1 eV, has peaks of 18 at 2.6 eV, 11 at 3.2 eV, 5.0 at 4.4 eV and 6.4 at 6.0 eV.", "Light of 589 nm lies above the direct gap, so the index there is the real part of a complex one, which we haven't tested and which can change fast with the wavelength. The mean index doesn't rise from 656 nm to 486, where it is 4.01 and 3.85, so it has no Abbe number.", "The mean indices, the absorption, its onsets and the efficiency are from n and k averaged over the three principal polarisations, whose permittivities are the eigenvalues of the complex tensor. The electronic permittivity is the mean of those eigenvalues in the static limit, and so needn't be the mean index squared. At 589 nm the three polarisations have indices of 2.07, 3.93 and 5.80, and coefficients 4πk/λ of 0.20, 25 and 44 per μm. Where the polarisations differ much, a real film or powder can be far from their mean, depending on its grains' size and orientation.", "Sunlight (AM1.5G) offers 36.9 mA/cm² above the band gap of 1.26 eV, of which a film 500 nm thick on a mirror, with no reflection at its front, absorbs 20.5 by direct transitions. With only the radiative loss of a perfect absorber with that gap, a film's efficiency would be 18.0%.", "Spin–orbit coupling, which is left out, narrows the least direct gap by 0.11 eV, and may move the onsets by as much.", "The remaining notes are on the crystal's structure and ground state.", "Learned potentials relaxed some other structures of this formula and put them higher, and DFT didn't calculate them, so one may still be lower."]}, "run_times": {"this_property": ["HSE06 single point with band energies (20 atoms, 20 k-points, bands at 6 k-points): 43 s on 32 vCPUs (AMD EPYC).", "r²SCAN+rVV10 single point with independent-particle optics (20 atoms, 48 k-points, 24-point k-mesh for the optics, 256 bands, k·p interpolation between the k-points): 59 s on 16 vCPUs (AMD EPYC).", "r²SCAN+rVV10 single point with independent-particle optics (20 atoms, 48 k-points, 1 k-point for the optics, 34 empty bands): 37 s on 16 vCPUs (AMD EPYC).", "Together these used 49 vCPU-minutes."]}}